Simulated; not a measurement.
{"material": "5 layers of BN, stacked as Ab Ca Bc Ca Ac", "series": ["5 layers of BN: the stacking changes"], "method": "Plane-wave PAW DFT in VASP, with static nuclei and a dipole correction, for a free-standing stack. It's relaxed in r²SCAN+rVV10 at 550 eV and 15×15 k-points, and again in each of rev-vdW-DF2, optB86b-vdW and LDA, on that method's own lattice. The lattice is the lone layer's. HSE06-D3(BJ) gives single points on the r²SCAN+rVV10 structures, at 450 eV and 12×12 k-points. Levels are generalised Kohn–Sham ones, on the mesh and the lines of symmetry, or for HSE06 on its mesh and at the main method's edges and valleys. Spin–orbit coupling is left out unless it's named, and starts with spin were tried in r²SCAN+rVV10. Each layer's type of structure is assumed, and it may never have been made in that form. The stacking is chosen, and keeps its threefold symmetry. It needn't be the lowest. The FFT grids are set by hand, so that compared runs share them, and VASP warns wherever one is under its accurate size.", "definitions": "A stacking's letters are its planes' sites from the bottom, with capitals for the anions and a space between layers. Two layers are parallel if the sites run the same way from the first plane of each to its second. The binding energy is against the layers alone on the same lattice, per area of one interface, and a spacing is between the facing planes of atoms. The potential's step is the electrostatic potential in the vacuum above less that below, and so is positive where the dipole points up. An electron's vacuum level is that much higher below than above. The polarisation is the dipole per area, which is ε₀ times the step. The moved electrons are those that cross the middle of a gap as the layers are put together.", "known_errors": ["Against measurements, r²SCAN+rVV10's mean absolute error, as a share of their mean, is 16% for the steps of BN's and four dichalcogenides' parallel stacks of 2 to 6 layers (chiefly Wang et al., arXiv:2108.07659, and Cao et al., arXiv:2407.20303; 14 values, mostly too low; 18% in changes between like cases, with 13 of 16 the right way; mark met); 0.3% for hexagonal layers' lattice constants, against their bulk crystals' (11 values, mostly too high; 2.2% in changes between like cases, with 53 of 53 the right way; mark met); 1.6% for the distances between layers' middles, against their bulk crystals' (13 values, mostly too high; 3.4% in changes between like cases, with 67 of 67 the right way; mark met). The marks are our own, and were set beforehand.", "r²SCAN+rVV10's steps are 10% off measured ones in bilayers and 20% in thicker stacks, for BN and dichalcogenides. It puts MoS₂'s above those of WS₂, MoSe₂ and WSe₂, where the one study of all four puts it lowest.", "The LDA has no long-range dispersion. Its binding energies in an early sample of bilayers differ from r²SCAN+rVV10's by 34% (144 cases, mostly below, and 50% at worst).", "Band edges and gaps weren't checked against measurements. These methods' gaps, HSE06's included, are usually under a free layer's quasiparticle gap."], "layers": [{"layer": "BN", "structure": "a flat honeycomb", "r²SCAN+rVV10": {"own_lattice_constant_A": 2.498, "strain_percent": 0.0, "size_of_its_own_step_V": 0.0}}], "each_layer_against_the_one_below": ["parallel", "parallel", "parallel", "antiparallel"], "lattice_constant_A": {"r²SCAN+rVV10": 2.498, "rev-vdW-DF2": 2.509, "optB86b-vdW": 2.51, "LDA": 2.489}, "binding_energy_meV_per_A2": {"r²SCAN+rVV10": 21.48, "LDA": 10.21}, "spacings_from_the_bottom_A": {"r²SCAN+rVV10": [3.277, 3.262, 3.262, 3.289], "rev-vdW-DF2": [3.272, 3.258, 3.259, 3.289], "optB86b-vdW": [3.258, 3.247, 3.248, 3.275], "LDA": [3.227, 3.23, 3.23, 3.253]}, "potential's_step_mV": {"r²SCAN+rVV10": -119.7, "rev-vdW-DF2": -136.7, "optB86b-vdW": -141.7, "LDA": -149.3, "HSE06-D3(BJ)": -113.4}, "methods_agree_on_its_sign": "yes", "polarisation_pC_per_m": {"r²SCAN+rVV10": -1.06, "rev-vdW-DF2": -1.21, "optB86b-vdW": -1.255, "LDA": -1.322, "HSE06-D3(BJ)": -1.004}, "rise_of_the_mean_potential_at_the_atoms_from_each_layer_to_the_next_mV": {"r²SCAN+rVV10": [-93.9, -118.7, 117.8, -22.5], "rev-vdW-DF2": [-108.1, -135.0, 132.9, -24.2], "rev-vdW-DF2 with spin–orbit coupling": [-108.1, -135.0, 132.9, -24.2], "optB86b-vdW": [-118.0, -139.5, 137.4, -19.1], "LDA": [-131.7, -142.8, 140.4, -12.7], "HSE06": [-91.3, -113.5, 112.2, -19.0]}, "electrons_moved_up_across_each_gap_1e12_per_cm2": {"r²SCAN+rVV10": [2.94, 3.24, -3.27, 0.17]}, "gap_eV": {"r²SCAN+rVV10": 4.815, "rev-vdW-DF2": 4.186, "rev-vdW-DF2 with spin–orbit coupling": 4.186, "optB86b-vdW": 4.195, "LDA": 4.052, "HSE06": 5.552}, "valence_and_conduction_edges_against_the_vacuum_above_eV": {"r²SCAN+rVV10": [-6.019, -1.204], "rev-vdW-DF2": [-5.95, -1.764], "rev-vdW-DF2 with spin–orbit coupling": [-5.95, -1.764], "optB86b-vdW": [-5.914, -1.718], "LDA": [-6.035, -1.983], "HSE06": [-6.556, -1.004]}, "their_places": {"r²SCAN+rVV10": ["0.98 of the way from Γ to K, with 0%, 3%, 94%, 3% and 0% on the layers from the bottom", "M, with 15%, 21%, 24%, 26% and 14% on the layers from the bottom"], "rev-vdW-DF2 with spin–orbit coupling": ["K, with 0%, 0%, 100%, 0% and 0% on the layers from the bottom", "M, with 16%, 20%, 22%, 26% and 15% on the layers from the bottom"], "HSE06": ["0.98 of the way from Γ to K, with 0%, 4%, 93%, 3% and 0% on the layers from the bottom", "M, with 15%, 20%, 24%, 26% and 15% on the layers from the bottom"]}, "r²SCAN+rVV10_structure": {"cell_A": [[2.1632, -1.2489, 0.0], [2.1632, 1.2489, 0.0], [0.0, 0.0, 27.0]], "fractional_positions": {"N": "0.0000 0.0000 0.2577; 0.6667 0.6667 0.3791; 0.3333 0.3333 0.4999; 0.6667 0.6667 0.6207; 0.0000 0.0000 0.7426", "B": "0.3333 0.3333 0.2577; 0.0000 0.0000 0.3791; 0.6667 0.6667 0.4999; 0.0000 0.0000 0.6207; 0.6667 0.6667 0.7425"}}, "run_times": ["r²SCAN+rVV10 relaxation in VASP, 3 runs (2 atoms): 38 to 86 s each on 8 vCPUs (AMD EPYC).", "r²SCAN+rVV10 relaxation in VASP (10 atoms): 571 s on 16 vCPUs (AMD EPYC).", "r²SCAN+rVV10 single point and bands in VASP (10 atoms): 145 s on 32 vCPUs (Intel Xeon).", "rev-vdW-DF2 relaxation in VASP, 3 runs (2 to 10 atoms): 40 to 900 s each on 8 vCPUs (AMD EPYC).", "rev-vdW-DF2 single point and bands in VASP (10 atoms): 152 s on 16 vCPUs (AMD EPYC).", "rev-vdW-DF2 single point and bands with spin–orbit coupling in VASP (10 atoms): 340 s on 32 vCPUs (AMD EPYC).", "optB86b-vdW relaxation in VASP, 3 runs (2 to 10 atoms): 53 to 579 s each on 8 vCPUs (AMD EPYC).", "optB86b-vdW single point and bands in VASP (10 atoms): 167 s on 16 vCPUs (AMD EPYC).", "LDA relaxation in VASP, 3 runs (2 to 10 atoms): 17 to 488 s each on 8 vCPUs (AMD EPYC).", "LDA single point and bands in VASP (10 atoms): 72 s on 16 vCPUs (AMD EPYC).", "r²SCAN+rVV10 single points with spin in VASP (10 atoms): 434 s on 16 vCPUs (AMD EPYC).", "r²SCAN+rVV10 single points of the layers, together and alone, in VASP (10 atoms): 670 s on 16 vCPUs (AMD EPYC).", "HSE06-D3(BJ) single point in VASP (10 atoms): 494 s on 32 vCPUs (AMD EPYC)."]}